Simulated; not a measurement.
{"formula": "K2NiF6", "space_group": "Fm-3m", "property": "orbital make-up of the electronic states", "method": {"name": "r²SCAN+U (U = 2.4 eV on Ni), with Löwdin's projections of the states", "program": "our DFT code", "known_error": "In our tests on eleven compounds of Cr to Ni, VASP's U, which acts on other orbitals than our DFT code's, gave the d states 1 to 9 points more of the valence edge, in one made the lowest empty state another band's, and moved the d states' centre up by up to 0.4 eV and the anion's p down by up to 0.6 in the five where those were compared, while another choice of orbitals often changes a share by 10 to 60% of itself."}, "notes": ["Our DFT code projects the states on free atoms' orbitals, made orthogonal by Löwdin's method, and our own script averages over energy, so counts and shares are approximate.", "A shell's centre is the mean energy of the middle 80% of its filled states, over all its element's atoms, and its marks are the means around their 10% and 90% points. Its count includes its share of the bonds, so a formally empty shell has one too.", "What a shell has below the lowest energy that is counted, as in the 2s bands of N, O and F, is left out, so its count can be short.", "Energies are from the valence-band top, and states are counted down to −12 eV, or −17 for K 3p. A shell may have gaps between its marks, so its centre is a mean and needn't be a level. Weight in a distant band can pull a mark far out, and the centre too.", "The U lowers the filled states of the shell that it acts on and raises the empty ones, so these figures depend on its size.", "The shares of the highest filled and the lowest empty state are means over any states that are degenerate with them. Those within 0.3 eV can differ, since a flatter band nearby can outweigh that state.", "The rest of the states lies in shells that aren't named, such as most elements' outer s, or in no orbital, as between the atoms. Most metals' empty p shells aren't projected on, so their neighbours' counts and shares take in part of that weight.", "The remaining notes are on the crystal's structure and ground state.", "In a compound of low-spin Fe, Co or Ni without moments, the gap in r²SCAN+U can be too wide as well as too narrow."], "structure": {"cell": {"a": 8.041}, "sites": [["K", "8c", 0.25, 0.25, 0.25], ["Ni", "4a", 0, 0, 0], ["F", "24e", 0.221, 0, 0]], "relaxed_in": "r²SCAN+U (U = 2.4 eV on Ni)", "starting_structure": "a calculated one from the Materials Project"}, "values": {"filled_shells": {"K 3p": {"electrons_per_atom": 6.0, "centre_eV": -8.85, "lower_mark_eV": -8.9, "upper_mark_eV": -8.8}, "Ni 3d": {"electrons_per_atom": 7.7, "centre_eV": -3.16, "lower_mark_eV": -4.1, "upper_mark_eV": -0.2}, "F 2p": {"electrons_per_atom": 5.6, "centre_eV": -1.29, "lower_mark_eV": -3.8, "upper_mark_eV": -0.1}}, "shares_within_0.3_eV_of_the_valence_band_top_percent": {"F 2p": 84, "Ni 3d": 15, "the rest": 1}, "shares_within_0.3_eV_of_the_conduction_band_bottom_percent": {"Ni 3d": 53, "F 2p": 45, "the rest": 2}, "shares_of_the_highest_filled_state_percent": {"F 2p": 100}, "shares_of_the_lowest_empty_state_percent": {"Ni 3d": 55, "F 2p": 42, "the rest": 3}}, "ground_state": {"method": "r²SCAN+U", "program": "our DFT code", "energy_above_hull_meV_per_atom": 0, "magnetic_order": "none"}, "notes_on_the_results": {"notes": ["The highest energy at which K 3p holds most of the states is −8.71 eV, and the next band begins 4.50 eV above that."]}, "run_times": {"this_property": ["Our DFT code, r²SCAN+U single point with density of states (9 atoms, 6×6×6 k-mesh, 12×12×12 k-mesh for the density of states): 17 s on 4 vCPUs (AMD EPYC)."]}}